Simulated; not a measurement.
{"material": "amorphous Ge₁₅P₆Te₇₉", "family": "selector and phase-change alloys", "design": {"base": "Te", "second": "Ge", "second_percent": 15, "third": "P", "third_percent": 6, "fourth": null, "fourth_percent": 0}, "nominal_atomic_percent": {"Ge": 15.0, "P": 6.0, "Te": 79.0}, "method": "One cell of this glass, which learned potentials quenched from the melt and DFT then relaxed. One cell's values scatter about the glass's. The melts were cooled under a load, which was chosen to bring six trial glasses near their measured densities. So fast a quench leaves more disorder than a real glass has, and the composition may really crystallise or unmix. VASP then calculated the cells in r²SCAN+rVV10 at one k-point, without spin. A cell counts as relaxed if no force is over 0.15 eV/Å. A learned potential proposes how the ions follow a strain or a field, and directions in which it slides are pinned. That can leave one cell's modulus a fifth too high. The moduli are Voigt's averages, an upper bound. Neighbours are counted within 0.4 Å of the sum of their covalent radii but not across four-membered rings, and their means are over the atoms. The mean bond length averages each kind of bond's median. The formation energy is from the elements' crystals and molecules, whose runs had their own cutoff and k-meshes, with no correction. The electrons' responses are plain r²SCAN's. The spectrum is of independent electrons on a finer mesh, with the empty bands raised by HSE06's shift. Tauc's line is fitted where α is 100,000 to 400,000 per cm. The index is at 1550 nm, from that spectrum alone. The index leaves out the defects' absorption, below the Tauc gap or under 0.25 eV in r²SCAN. A nearly gapless cell's index can be a fifth from the others'.", "check_against_measurements": {"summary": "Against measurements on chalcogenide films and glasses, this method's mean error, and its root-mean-square error in a change, were: density 3% low and 4% (32 cases, and 1 with no value); Young's modulus 14% low and 20% (32 cases); index 7% high and 11% (18 cases); dielectric constant κ 4% high and 24% (8 cases, and 2 with no value); Tauc gap 22% low and 29% (27 cases). Over amorphous materials of all sorts, they were 1% high and 2% for 50 bond lengths, and 1% high and 13% for 53 coordination numbers. Between like materials the Tauc gap did no better than predicting no change. There were too few cases to judge dielectric constant κ. No formation energy or thermal conductivity was compared.", "properties": {"density": {"bar": "met", "least_change_taken_as_resolved": "10%"}, "Young's modulus": {"bar": "missed, with an error in a change of 20%, against a bar of 13% and 44% for predicting no change", "least_change_taken_as_resolved": "22%"}, "refractive index": {"bar": "missed, with an error in a change of 11%, against a bar of 3.5% and 22% for predicting no change", "least_change_taken_as_resolved": "13%"}, "mean bond length": {"bar": "missed, with an error in a change of 2.7% among films, against a bar of 2% and 22% for predicting no change", "least_change_taken_as_resolved": "4%"}, "mean coordination number": {"bar": "missed, with an error in a change of 13% (15% among films), against a bar of 10% and 69% for predicting no change", "least_change_taken_as_resolved": "17%"}}, "failed": {"Tauc gap, between like materials": "an error in a change of 29%, against a bar of 9% and 24% for predicting no change"}}, "atoms_in_the_cell": {"Ge": 15, "P": 6, "Te": 79}, "density_g_per_cm3": 5.356, "youngs_modulus_gpa": 18.169, "mean_coordination": 2.44, "mean_bond_length_angstrom": 2.689, "formation_energy_ev_per_atom": 0.093, "bulk_modulus_gpa": 15.101, "shear_modulus_gpa": 6.991, "failures": [], "structure_from_the_learned_potential": {"cubic_cell_side_angstrom": 14.963, "positions_angstrom": {"Ge": [[2.304, 0.743, 0.216], [8.524, 12.736, 10.483], [4.949, 7.576, 4.83], [11.319, 14.306, 12.183], [1.051, 6.858, 6.149], [11.772, 12.482, 3.64], [8.307, 0.464, 14.128], [0.856, 0.267, 5.838], [5.521, 2.144, 1.479], [4.677, 13.421, 2.83], [8.924, 3.521, 1.65], [7.637, 11.558, 4.043], [14.945, 7.75, 9.277], [8.329, 0.117, 3.149], [7.902, 8.566, 5.947]], "P": [[4.413, 7.252, 14.7], [4.028, 6.421, 1.757], [5.372, 7.937, 2.566], [1.96, 6.972, 2.404], [3.623, 9.31, 0.03], [4.215, 9.757, 2.125]], "Te": [[12.545, 8.276, 8.231], [9.524, 2.724, 6.438], [14.311, 6.634, 11.693], [7.052, 2.963, 3.399], [6.425, 14.004, 4.852], [11.615, 1.897, 12.838], [14.129, 6.999, 4.384], [8.994, 9.315, 8.233], [1.894, 2.096, 9.398], [10.496, 6.875, 11.903], [10.679, 14.157, 9.656], [9.496, 5.802, 7.991], [12.86, 10.589, 10.413], [12.406, 8.797, 1.6], [1.898, 9.755, 4.357], [6.388, 14.564, 10.79], [14.809, 1.576, 14.798], [7.822, 11.844, 7.908], [12.027, 6.302, 6.284], [8.451, 9.206, 14.905], [12.847, 2.064, 10.273], [3.039, 14.859, 7.265], [5.259, 3.955, 14.66], [13.896, 11.718, 6.848], [3.171, 12.173, 4.868], [1.707, 9.191, 7.135], [5.625, 9.894, 5.864], [10.16, 1.361, 0.81], [0.172, 3.397, 11.208], [11.228, 11.525, 5.961], [6.152, 11.321, 1.672], [6.486, 7.443, 11.837], [13.989, 5.363, 0.339], [13.197, 2.757, 6.78], [1.226, 8.717, 0.629], [9.614, 9.066, 3.997], [9.568, 12.668, 2.259], [8.908, 7.345, 1.894], [1.501, 12.595, 8.533], [13.536, 13.038, 12.874], [3.977, 12.747, 13.085], [13.442, 14.648, 7.012], [3.033, 9.283, 10.754], [10.172, 10.357, 11.137], [10.66, 4.674, 3.264], [14.046, 9.253, 12.618], [3.19, 5.678, 5.209], [14.508, 14.323, 9.667], [3.617, 6.146, 8.981], [2.358, 6.639, 13.281], [5.122, 10.832, 9.678], [10.149, 4.592, 10.33], [0.452, 5.385, 8.195], [11.035, 5.258, 14.02], [10.027, 0.255, 5.302], [3.495, 4.862, 11.448], [6.2, 14.734, 0.563], [9.355, 13.127, 13.488], [0.472, 2.73, 5.142], [2.394, 13.069, 0.385], [4.275, 2.302, 6.007], [11.182, 9.496, 14.118], [12.937, 14.867, 3.761], [2.49, 14.928, 11.214], [13.577, 11.187, 2.231], [3.248, 1.552, 2.565], [0.765, 13.674, 3.747], [1.448, 4.676, 1.525], [7.798, 1.684, 11.873], [7.018, 6.149, 5.619], [5.656, 3.08, 8.219], [12.813, 3.459, 2.028], [3.675, 1.682, 13.123], [6.4, 6.822, 9.215], [6.851, 10.261, 11.798], [1.753, 11.138, 12.368], [13.559, 14.155, 0.46], [8.13, 4.751, 14.434], [7.874, 1.442, 8.327]]}}, "structure_relaxed_by_dft": {"cubic_cell_side_angstrom": 15.212, "positions_angstrom": {"Ge": [[2.428, 0.845, 0.112], [9.03, 12.779, 10.327], [4.85, 7.669, 4.796], [11.619, 14.449, 12.498], [0.875, 7.029, 6.01], [11.866, 12.807, 3.812], [8.574, 0.453, 14.408], [1.027, 0.21, 6.228], [5.696, 2.259, 1.381], [4.88, 13.796, 2.72], [9.137, 3.621, 1.653], [7.629, 11.792, 4.126], [14.975, 7.777, 9.315], [8.492, 0.154, 3.11], [7.829, 8.713, 5.904]], "P": [[4.323, 7.388, 14.917], [3.946, 6.583, 1.725], [5.314, 8.079, 2.521], [1.9, 7.116, 2.4], [3.556, 9.451, 0.009], [4.201, 9.942, 2.094]], "Te": [[12.491, 8.523, 8.525], [9.853, 3.269, 6.74], [14.559, 6.591, 11.723], [7.205, 3.069, 3.332], [6.573, 14.302, 4.825], [11.834, 1.831, 12.921], [13.967, 7.224, 4.494], [8.957, 9.428, 8.173], [1.685, 1.983, 9.548], [10.885, 7.293, 12.205], [11.225, 14.207, 9.893], [9.42, 5.732, 8.306], [12.813, 10.777, 10.772], [12.513, 9.212, 1.763], [1.867, 9.827, 4.455], [6.919, 14.311, 11.096], [15.187, 1.658, 14.907], [7.896, 12.027, 8.025], [12.019, 6.587, 6.506], [8.601, 9.439, 0.054], [12.891, 2.167, 10.379], [3.41, 15.199, 7.338], [5.56, 4.109, 14.855], [14.137, 12.026, 6.86], [3.063, 12.359, 4.606], [1.512, 9.278, 7.246], [5.494, 9.989, 5.857], [10.391, 1.455, 0.815], [15.204, 3.467, 11.253], [11.517, 11.797, 6.185], [6.175, 11.543, 1.684], [6.788, 7.395, 11.955], [14.164, 5.517, 0.306], [13.735, 3.77, 6.602], [1.192, 8.894, 0.673], [9.66, 9.182, 4.087], [9.63, 12.819, 2.438], [9.047, 7.501, 1.925], [2.456, 12.318, 8.078], [13.765, 13.122, 13.282], [3.935, 12.956, 13.277], [14.329, 14.627, 7.873], [3.019, 9.16, 10.906], [9.878, 10.418, 11.399], [10.915, 4.723, 3.253], [14.252, 9.282, 12.674], [3.124, 5.792, 5.424], [0.716, 12.794, 10.181], [3.517, 6.482, 9.423], [2.269, 6.743, 13.521], [5.02, 10.853, 9.945], [10.295, 4.924, 10.814], [0.343, 5.435, 8.068], [11.358, 5.319, 14.078], [10.206, 0.494, 5.331], [3.328, 4.893, 11.723], [6.365, 15.03, 0.538], [9.701, 13.378, 13.94], [0.573, 2.564, 5.185], [2.543, 13.402, 0.388], [4.345, 2.56, 6.249], [11.312, 9.719, 14.507], [12.646, 0.091, 4.06], [2.381, 0.064, 11.492], [13.765, 11.548, 2.501], [3.382, 1.761, 2.425], [0.986, 14.082, 3.958], [1.312, 4.789, 1.629], [8.001, 1.423, 12.0], [6.94, 6.278, 5.665], [5.885, 3.061, 8.433], [13.036, 3.572, 1.972], [3.841, 1.716, 13.282], [6.38, 6.772, 9.388], [6.791, 10.237, 12.08], [1.719, 11.339, 12.452], [13.895, 14.56, 0.435], [8.391, 4.924, 14.714], [8.206, 1.604, 8.279]]}}, "run_times": ["melt and quench on a learned NEP in LAMMPS, and an anneal on PET-MAD-S 1.6, 6 runs (100 atoms): 943 to 1,014 s each on 4 vCPUs (AMD EPYC).", "r²SCAN+rVV10 relaxation in VASP, 6 runs (100 atoms): 1,071 to 3,111 s each on 16 vCPUs (AMD EPYC).", "a step, with no result, 4 runs: 129 to 167 s each on 16 vCPUs (AMD EPYC).", "r²SCAN+rVV10 elastic constants in VASP, 5 runs (100 atoms): 1,019 to 1,918 s each on 16 vCPUs (AMD EPYC, Intel Xeon).", "HSE06 levels in VASP, 4 runs (100 atoms): 192 to 272 s each on 16 vCPUs (AMD EPYC, Intel Xeon).", "r²SCAN optical spectrum in VASP, 4 runs (100 atoms): 651 to 811 s each on 16 vCPUs (AMD EPYC).", "r²SCAN+rVV10 elastic constants in VASP, with no result: 274 s on 16 vCPUs (AMD EPYC)."]}